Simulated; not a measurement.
{"series": "The I2 stacking fault on (0 0 0 1) in hcp Co, by normal strain", "what_changes": "the normal strain", "about": "These values are gathered from the members' own records, and the series may have further members that aren't given here. A pair of members is compared in the methods that have both. The methods disagree on it if two put it in opposite orders, each by more than any stated margin, and it's otherwise too close to tell if one is within that margin. Signs are counted likewise. A percentage is null where the mean size is within the margin. Agreement between methods doesn't show that they're right.", "quantities": [{"quantity": "the fault's energy, in mJ/m²", "methods_and_checks": [{"for": ["−3% of normal strain", "+3% of normal strain"], "about": "The strain lies along the normal, with the plane's lattice held. Against measured intrinsic faults in eight fcc metals, three of them from compilations, the median error was 7% (11 mJ/m²) in r²SCAN, 9% in PBEsol and 21% in RPBE. Other stackings weren't checked, nor any hcp metal but Co. The effect of strain or of carriers hasn't been checked against measurements."}, {"for": ["none"], "about": "Against measured intrinsic faults in eight fcc metals, three of them from compilations, the median error was 7% (11 mJ/m²) in r²SCAN, 9% in PBEsol and 21% in RPBE. Other stackings weren't checked, nor any hcp metal but Co."}], "members": [{"member": "−3% of normal strain"}, {"member": "none"}, {"member": "+3% of normal strain"}]}]}